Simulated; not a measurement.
{"formula": "Eu2H3I", "space_group": "P-3m1", "property": "Mössbauer parameters", "of": {"nucleus": "151Eu"}, "method": {"name": "r²SCAN", "program": "dft", "known_error": "In our tests its isomer shifts missed 26 measured ones by 1.3 mm/s on average, of a range of 14."}, "notes": ["The parameters are for atoms at rest. Velocities are for the γ ray of 21.54 keV. The coupling is eQVzz, for the ground level's tabulated quadrupole moment Q of +903 mb (Stone, IAEA, INDC(NDS)-0833, 2021).", "The isomer shift is against EuF₃, from the density at the nucleus by a straight line that is fitted to the measured shifts of 26 sites. It spreads the shifts of Eu(II) about half as widely again as they are measured. For Eu(III) it has held only in oxides and a fluoride. Beside Cl and Br, r²SCAN left that ion partly divalent, and its shift 4 mm/s too low. We haven't compared this nucleus's calculated couplings with measured ones.", "Spin–orbit coupling is left out, which can move the gradients at and beside Eu and I. In our tests it moved some heavy elements' by next to nothing, and Bi's in Bi₂Se₃ by over half.", "The gradients are those of the magnetic state, whose order, uneven filling of the orbitals or slight distortion can give a site a gradient or an asymmetry that the structure's symmetry forbids.", "The remaining notes are on the crystal's structure and ground state.", "r²SCAN can make the volume of a compound of divalent Eu 5% too small.", "r²SCAN puts europium's filled 4f states too high, so the real gap may be much wider than r²SCAN's.", "r²SCAN can choose the wrong magnetic order, or give one to a crystal that really has none."], "caution": "The crystal's structure or ground state is in some doubt; see the notes after the results.", "values": {"sites": {"Eu": {"isomer_shift_mm_per_s": -11.7, "quadrupole_coupling_mm_per_s": 8.62, "Vzz_1e21_V_per_m2": 6.86, "asymmetry": 0, "Vzz_axis": "along c (towards a neighbouring H)"}}}, "structure": {"cell": {"a": 4.133, "c": 7.502}, "sites": [["Eu", "2d", "1/3", "2/3", 0.1777], ["H", "1a", 0, 0, 0], ["H", "2d", "1/3", "2/3", 0.8593], ["I", "1b", 0, 0, 0.5]], "relaxed_in": "r²SCAN", "starting_structure": "a calculated one, made by putting other elements into a structure from the Materials Project or the Crystallography Open Database and relaxing it with the learned potential PET-OMat"}, "ground_state": {"method": "r²SCAN", "program": "dft", "energy_above_hull_meV_per_atom": 1, "magnetic_order": "ferromagnetic", "kind_of_order_is_decided_in_this_method": false}, "notes_on_the_results": {"notes": ["No hyperfine field is given, since in our tests at Eu and Gd its contact part was 3 to 8 times the whole measured field.", "The remaining notes are on the crystal's structure and ground state.", "The magnetic order is undecided, since the lowest states are too close to rank with confidence.", "The gap depends on the order: in r²SCAN and on the same k-points, another state, with opposed spins and no net moment, has a gap that is 0.24 eV wider."]}, "run_times": {"this_property": ["r²SCAN single point with electric field gradients (6 atoms, 450 k-points, spin-polarised): 39 s on 4 vCPUs (Intel Xeon)."]}}